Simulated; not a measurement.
{"formula": "Ca2AgGa12", "space_group": "P4/nbm", "property": "orbital make-up of the electronic states", "method": {"name": "r²SCAN, with Löwdin's projections of the states", "program": "our DFT code", "known_error": "In our tests on 61 crystals, our DFT code and VASP agreed within 0.05 eV on a centre and 1 point on a share nine times in ten, but another choice of orbitals often changes a share by 10 to 60% of itself, and typically moves a centre by 0.1 eV, or by 0.3 for an early metal's d and 0.7 for a metal's p."}, "notes": ["Our DFT code projects the states on free atoms' orbitals, made orthogonal by Löwdin's method, and our own script averages over energy, so counts and shares are approximate.", "A shell's centre is the mean energy of the middle 80% of its filled states, over all its element's atoms, and its marks are the means around their 10% and 90% points. Its count includes its share of the bonds, so a formally empty shell has one too.", "Energies are from the Fermi level, and states are counted down to −12 eV, or −17 for Ga 4s and Ga 4p. A shell may have gaps between its marks, so its centre is a mean and needn't be a level. Weight in a distant band can pull a mark far out, and the centre too.", "Densities of states are of both spins, and are converged to about 5%, except beside narrow peaks and in dips. Those at the Fermi level are averaged over about 0.1 eV, so beside a steep edge they take in its tail.", "The rest of the states lies in shells that aren't named, such as most elements' outer s, or in no orbital, as between the atoms. Most metals' empty p shells aren't projected on, so their neighbours' counts and shares take in part of that weight.", "The empty d shell of Ca is projected on for the shares, and not for the counts.", "The d shell of Ca is wide enough to take in part of the neighbours' states, so its weight at the Fermi level can be too high."], "caution": "The crystal's structure or ground state is in some doubt; see the notes after the results.", "structure": {"origin_choice": 2, "cell": {"a": 6.137, "c": 15.697}, "sites": [["Ca", "4h", 0.75, 0.25, 0.2511], ["Ag", "2c", 0.75, 0.25, 0], ["Ga", "4g", 0.25, 0.25, 0.1823], ["Ga", "4g", 0.25, 0.25, 0.3384], ["Ga", "8m", -0.0001, 0.0001, 0.0926], ["Ga", "8m", 0.0308, 0.9692, 0.4236]], "relaxed_in": "r²SCAN", "starting_structure": "a calculated one from the Alexandria database"}, "values": {"filled_shells": {"Ag 4d": {"electrons_per_atom": 9.6, "centre_eV": -6.22, "lower_mark_eV": -7.3, "upper_mark_eV": -4.8}, "Ga 4s": {"electrons_per_atom": 1.1, "centre_eV": -6.66, "lower_mark_eV": -10.0, "upper_mark_eV": -2.2}, "Ga 4p": {"electrons_per_atom": 2.2, "centre_eV": -3.6, "lower_mark_eV": -8.4, "upper_mark_eV": -0.8}}, "states_at_the_fermi_level_per_eV_per_atom": 0.22, "mean_states_per_eV_per_atom_in_ranges_from_the_fermi_level": {"−1.5 to 0 eV": 0.32, "−0.3 to 0 eV": 0.25, "0 to 0.3 eV": 0.21, "0 to 1.5 eV": 0.31}, "shares_at_the_fermi_level_percent": {"Ga 4p": 64, "Ga 4s": 17, "Ca 3d": 13, "Ag 4d": 2, "the rest": 4}, "states_at_the_fermi_level_per_eV_per_atom_of_its_element": {"Ca 3d": 0.22, "Ag 4d": 0.05, "Ga 4s": 0.048, "Ga 4p": 0.18}}, "ground_state": {"method": "r²SCAN", "program": "our DFT code", "energy_above_hull_meV_per_atom": 22, "magnetic_order": "none"}, "notes_on_the_results": {"notes": ["Within 1.5 eV of the Fermi level the density of states, per eV and atom and averaged over about 0.1 eV, is highest (0.47) at +1.40 eV. Within 1.5 eV of the Fermi level it is lowest (0.19) at +0.05 eV.", "The remaining notes are on the crystal's structure and ground state.", "The crystal's relaxation moved far from the starting structure."]}, "run_times": {"this_property": ["Our DFT code, r²SCAN single point with density of states, 2 runs (30 atoms, 108 k-points, 605-point k-mesh for the density of states): 85 to 96 s each on 16 vCPUs (Intel Xeon).", "Of these, the runs added for the analysis of the shells (methods run: r²SCAN) used 26 vCPU-minutes.", "Of these, the runs added for the analysis of the Fermi level (methods run: r²SCAN) used 23 vCPU-minutes.", "A calculation may also rest on runs that weren't added for it."]}}